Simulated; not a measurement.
{"formula": "AlGe", "space_group": "Imm2", "property": "Bader charges", "method": {"name": "r²SCAN, with Bader's analysis of the density", "program": "our DFT code", "known_error": "In our tests on over 100 crystals, our DFT code's and VASP's mean charges of an element differed by 0.01 e in the median, and by about 0.3 e at most, in perchlorates, where our DFT code's match a calculation with all the electrons."}, "notes": ["A Bader charge is not an oxidation state: in a salt it's usually smaller, and in an alloy it also counts how the atoms share the space.", "Our own script averages the atoms' charges, and gives any maximum of the density on a bond between two like atoms of a non-metal or metalloid to those atoms.", "Electrons between the atoms, as in an electride, count as an atom's unless the density has a maximum there."], "values": {"mean_charges_e": {"Al": 1.74, "Ge": -1.74}, "mean_basin_volumes_Å3": {"Al": 9.6, "Ge": 33.7}}, "structure": {"cell": {"a": 3.026, "b": 4.273, "c": 6.696}, "sites": [["Al", "2a", 0, 0, 0], ["Ge", "2b", 0, 0.5, 0.1896]], "relaxed_in": "r²SCAN", "starting_structure": "a calculated one from the Alexandria database"}, "ground_state": {"method": "r²SCAN", "program": "our DFT code", "energy_above_hull_meV_per_atom": 70, "magnetic_order": "none"}, "run_times": {"this_property": ["Our DFT code, r²SCAN single point with Bader charges (2 atoms, 5,184 k-points): 17 s on 4 vCPUs (AMD EPYC)."]}}